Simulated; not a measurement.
{"formula": "La3Si2", "space_group": "P4/mbm", "property": "cell", "units": {"volume": "Å³ per atom", "a": "Å", "c": "Å"}, "notes": ["A calculated cell leaves out zero-point and thermal expansion, unless its method names them.", "The starting structure is a calculated one from the Materials Project, with 10 atoms in the primitive cell.", "Each ground state has the lowest of a few collinear magnetic orders, which needn't be the real crystal's.", "A method without structure_from relaxed the crystal itself. Its time sums all of its runs on this crystal, with any search of magnetic orders. A method with structure_from starts from that ground state, whose runs its time leaves out, and so does one with relaxed_again_from, which then relaxes the crystal by its own method. Runs on elements and free atoms, which many crystals share, are mostly left out too. Machines differ, so like runs' times can differ severalfold. K-points are counted before symmetry."], "calculated": {"learned potentials": [{"method": "MACE-MPA-0 (a learned potential that was trained on PBE), at its own relaxed structure and not DFT's", "program": "UPET 0.3.1; MACE 0.3.16; ASE 3.30", "calculation": "a look by learned potentials", "values": {"volume": 27.75}, "vCPU_hours": 0.52, "longest_run": "The learned potentials MACE-MPA-0, PET-MAD, PET-OMat and PET-OMATPES, relaxation in each (36 atoms): 87 s on 4 vCPUs (AMD EPYC)", "time_is_shared_with": ["PET-OMATPES", "PET-OMat"]}, {"method": "PET-OMat (a learned potential that was trained on PBE), at its own relaxed structure and not DFT's", "program": "UPET 0.3.1; MACE 0.3.16; ASE 3.30", "calculation": "a look by learned potentials", "values": {"volume": 27.98}, "vCPU_hours": 0.52, "longest_run": "The learned potentials MACE-MPA-0, PET-MAD, PET-OMat and PET-OMATPES, relaxation in each (36 atoms): 87 s on 4 vCPUs (AMD EPYC)", "time_is_shared_with": ["PET-OMATPES", "MACE-MPA-0"]}, {"method": "PET-OMATPES (a learned potential that was trained on r²SCAN), at its own relaxed structure and not DFT's", "program": "UPET 0.3.1; MACE 0.3.16; ASE 3.30", "calculation": "a look by learned potentials", "values": {"volume": 28.14}, "vCPU_hours": 0.52, "longest_run": "The learned potentials MACE-MPA-0, PET-MAD, PET-OMat and PET-OMATPES, relaxation in each (36 atoms): 87 s on 4 vCPUs (AMD EPYC)", "time_is_shared_with": ["PET-OMat", "MACE-MPA-0"]}], "the local density approximation": [{"method": "LDA", "program": "our DFT code", "values": {"volume": 26.11, "a": 7.77, "c": 4.325}, "magnetic_order": "none", "vCPU_hours": 0.59, "longest_run": "Our DFT code, LDA single point (10 atoms, 128 k-points, spin-polarised, light settings): 57 s on 4 vCPUs (Intel Xeon)"}], "GGAs": [{"method": "AM05", "program": "VASP 6.6.1", "values": {"volume": 26.78, "a": 7.833, "c": 4.365}, "magnetic_order": "none"}, {"method": "BLYP", "program": "our DFT code", "values": {"volume": 29.64, "a": 8.069, "c": 4.552}, "magnetic_order": "none", "vCPU_hours": 0.35, "longest_run": "Our DFT code, BLYP single point (10 atoms, 108 k-points, spin-polarised, light settings): 35 s on 4 vCPUs (Intel Xeon)"}, {"method": "PBE", "program": "VASP 6.6.1", "values": {"volume": 27.96, "a": 7.93, "c": 4.446}, "magnetic_order": "none"}, {"method": "PBE", "program": "our DFT code", "values": {"volume": 27.96, "a": 7.932, "c": 4.443}, "magnetic_order": "none", "vCPU_hours": 0.65, "longest_run": "Our DFT code, PBE single point (20 atoms, 64 k-points, spin-polarised, light settings): 57 s on 4 vCPUs (Intel Xeon)"}, {"method": "PBEsol", "program": "our DFT code", "values": {"volume": 26.77, "a": 7.832, "c": 4.365}, "magnetic_order": "none", "vCPU_hours": 0.59, "longest_run": "Our DFT code, PBEsol single point (20 atoms, 64 k-points, spin-polarised, light settings): 55 s on 4 vCPUs (Intel Xeon)"}, {"method": "PBEsol", "program": "VASP 6.6.1", "values": {"volume": 26.75, "a": 7.832, "c": 4.362}, "magnetic_order": "none"}, {"method": "revPBE", "program": "our DFT code", "values": {"volume": 28.51, "a": 7.979, "c": 4.478}, "magnetic_order": "none", "vCPU_hours": 0.61, "longest_run": "Our DFT code, revPBE single point (20 atoms, 64 k-points, spin-polarised, light settings): 36 s on 4 vCPUs (AMD EPYC)"}, {"method": "RPBE", "program": "our DFT code", "values": {"volume": 28.73, "a": 7.997, "c": 4.492}, "magnetic_order": "none", "vCPU_hours": 0.45, "longest_run": "Our DFT code, RPBE single point (10 atoms, 128 k-points, spin-polarised, light settings): 39 s on 4 vCPUs (AMD EPYC)"}], "GGAs with dispersion forces": [{"method": "BEEF-vdW", "program": "VASP 6.6.1", "values": {"volume": 27.99, "a": 7.93, "c": 4.451}, "magnetic_order": "none"}, {"method": "optB86b-vdW", "program": "VASP 6.6.1", "values": {"volume": 27.33, "a": 7.879, "c": 4.403}, "magnetic_order": "none"}, {"method": "optB88-vdW", "program": "VASP 6.6.1", "values": {"volume": 27.86, "a": 7.922, "c": 4.439}, "magnetic_order": "none"}, {"method": "PBE+D3", "program": "our DFT code", "values": {"volume": 26.81, "a": 7.834, "c": 4.369}, "magnetic_order": "none", "vCPU_hours": 0.5, "longest_run": "Our DFT code, PBE+D3 single point (10 atoms, 128 k-points, spin-polarised, light settings): 38 s on 4 vCPUs (AMD EPYC)"}, {"method": "rev-vdW-DF2", "program": "VASP 6.6.1", "values": {"volume": 27.38, "a": 7.883, "c": 4.406}, "magnetic_order": "none"}, {"method": "revPBE+D3", "program": "our DFT code", "values": {"volume": 26.43, "a": 7.802, "c": 4.342}, "magnetic_order": "none", "vCPU_hours": 0.68, "longest_run": "Our DFT code, revPBE+D3 single point (20 atoms, 64 k-points, spin-polarised, light settings): 64 s on 4 vCPUs (Intel Xeon)"}, {"method": "rVV10", "program": "VASP 6.6.1", "values": {"volume": 28.47, "a": 7.977, "c": 4.474}, "magnetic_order": "ferromagnetic, too faint to trust"}, {"method": "vdW-DF-cx", "program": "VASP 6.6.1", "values": {"volume": 26.95, "a": 7.849, "c": 4.374}, "magnetic_order": "none"}, {"method": "vdW-DF2", "program": "VASP 6.6.1", "values": {"volume": 30.18, "a": 8.105, "c": 4.593}, "magnetic_order": "none"}, {"method": "vdW-DF3-opt2", "program": "VASP 6.6.1", "values": {"volume": 27.25, "a": 7.874, "c": 4.396}, "magnetic_order": "none"}], "meta-GGAs": [{"method": "LAK", "program": "VASP 6.6.1", "values": {"volume": 29.42, "a": 8.034, "c": 4.558}, "magnetic_order": "ferromagnetic, undecided"}, {"method": "MS2", "program": "VASP 6.6.1", "notes": ["In our tests on magnetic metals, MS2's runs in VASP on one structure settled in states up to 0.17 eV per atom apart."], "values": {"volume": 27.52, "a": 7.898, "c": 4.411}, "magnetic_order": "ferromagnetic, undecided"}, {"method": "revTPSS", "program": "VASP 6.6.1", "values": {"volume": 27.35, "a": 7.892, "c": 4.39}, "magnetic_order": "none"}, {"method": "r²SCAN", "program": "our DFT code", "values": {"volume": 28.28, "a": 7.954, "c": 4.471}, "magnetic_order": "ferromagnetic, undecided", "vCPU_hours": 1.0, "longest_run": "Our DFT code, r²SCAN single point (10 atoms, 128 k-points, spin-polarised, light settings): 49 s on 4 vCPUs (Intel Xeon)"}, {"method": "r²SCAN", "program": "VASP 6.6.1", "values": {"volume": 28.24, "a": 7.945, "c": 4.474}, "magnetic_order": "ferromagnetic, undecided"}, {"method": "r²SCAN", "program": "ABINIT 10.8.3", "values": {"volume": 28.32, "a": 7.961, "c": 4.468}, "magnetic_order": "ferromagnetic, undecided"}, {"method": "r²SCAN+D3", "program": "our DFT code", "values": {"volume": 27.74, "a": 7.908, "c": 4.436}, "magnetic_order": "ferromagnetic, undecided", "vCPU_hours": 1.0, "longest_run": "Our DFT code, r²SCAN+D3 single point (10 atoms, 128 k-points, spin-polarised, light settings): 43 s on 16 vCPUs (Intel Xeon)"}, {"method": "r²SCAN+D4", "program": "our DFT code", "values": {"volume": 28.0, "a": 7.93, "c": 4.452}, "magnetic_order": "ferromagnetic, undecided", "vCPU_hours": 1.2, "longest_run": "Our DFT code, r²SCAN+D4 single point (10 atoms, 128 k-points, spin-polarised, light settings): 39 s on 16 vCPUs (AMD EPYC)"}, {"method": "r²SCAN+rVV10", "program": "our DFT code", "values": {"volume": 27.92, "a": 7.924, "c": 4.446}, "magnetic_order": "ferromagnetic, undecided", "vCPU_hours": 1.3, "longest_run": "Our DFT code, r²SCAN+rVV10 single point (10 atoms, 128 k-points, spin-polarised, light settings): 57 s on 16 vCPUs (Intel Xeon)"}, {"method": "SCAN", "program": "VASP 6.6.1", "values": {"volume": 28.05, "a": 7.935, "c": 4.456}, "magnetic_order": "ferromagnetic, too faint to trust"}], "hybrid functionals": [{"method": "B3LYP", "program": "our DFT code", "values": {"volume": 29.41, "a": 8.03, "c": 4.562}, "magnetic_order": "none", "vCPU_hours": 4.5, "longest_run": "Our DFT code, B3LYP single point (10 atoms, 54 k-points, spin-polarised): 6.1 min on 16 vCPUs (AMD EPYC)"}, {"method": "HSE06", "program": "our DFT code", "values": {"volume": 28.18, "a": 7.945, "c": 4.464}, "magnetic_order": "ferromagnetic, too faint to trust", "vCPU_hours": 5.0, "longest_run": "Our DFT code, HSE06 relaxation (10 atoms, 54 k-points, spin-polarised, 5 steps): 7.0 min on 16 vCPUs (AMD EPYC)"}, {"method": "HSE06", "program": "VASP 6.6.1", "values": {"volume": 28.28, "a": 7.931, "c": 4.496}, "magnetic_order": "ferromagnetic, undecided"}, {"method": "HSE06+D3", "program": "our DFT code", "values": {"volume": 26.46, "a": 7.794, "c": 4.356}, "magnetic_order": "ferromagnetic, too faint to trust", "vCPU_hours": 6.8, "longest_run": "Our DFT code, HSE06+D3 relaxation (10 atoms, 54 k-points, spin-polarised, 5 steps): 12 min on 16 vCPUs (Intel Xeon)"}, {"method": "HSEsol", "program": "our DFT code", "values": {"volume": 27.41, "a": 7.878, "c": 4.416}, "magnetic_order": "ferromagnetic, too faint to trust", "vCPU_hours": 5.9, "longest_run": "Our DFT code, HSEsol relaxation (10 atoms, 54 k-points, spin-polarised, 4 steps): 9.1 min on 16 vCPUs (AMD EPYC)"}, {"method": "PBE0", "program": "our DFT code", "values": {"volume": 28.23, "a": 7.931, "c": 4.489}, "magnetic_order": "none", "vCPU_hours": 4.3, "longest_run": "Our DFT code, PBE0 single point (10 atoms, 54 k-points, spin-polarised): 5.3 min on 16 vCPUs (AMD EPYC)"}, {"method": "r²SCAN0", "program": "our DFT code", "values": {"volume": 28.51, "a": 7.975, "c": 4.482}, "magnetic_order": "ferromagnetic", "vCPU_hours": 4.8, "longest_run": "Our DFT code, r²SCAN0 relaxation (10 atoms, 54 k-points, spin-polarised, 8 steps): 9.7 min on 16 vCPUs (AMD EPYC)"}, {"method": "r²SCANh", "program": "our DFT code", "values": {"volume": 28.42, "a": 7.967, "c": 4.478}, "magnetic_order": "ferromagnetic", "vCPU_hours": 6.1, "longest_run": "Our DFT code, r²SCANh relaxation (10 atoms, 54 k-points, spin-polarised, 4 steps): 9.0 min on 16 vCPUs (Intel Xeon)"}]}, "without_a_value": [{"methods": ["r²SCAN-L in VASP"], "why": "Our set-up doesn't run it."}, {"methods": ["OFR2 in VASP"], "why": "Our set-up doesn't run it."}]}